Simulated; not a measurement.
{"material": "amorphous Ca₀.₆Si₀.₄O₁.₄ on Si", "family": "amorphous insulators on silicon, germanium and other cubic channels", "design": {"channel": "Si", "host": "Ca", "guest": "Si", "share": 0.4, "nitrogen": 0}, "what": "one periodic stack of amorphous Ca₀.₆Si₀.₄O₁.₄ and Si(001), with two interfaces", "formula": "Ca31O89Si109", "method": "A stack is periodic, with two abrupt interfaces on Si(001), and has no native oxide, interlayer, hydrogen or fixed charge. The insulator has just enough extra anions to take the electrons of the faces' cut bonds. The insulator was melted and quenched between the faces by the learned potential PET-MAD, with every mass set to 25 u, under restraints that keep the channel whole, its back bonds free of anions, the anions apart and the film unpolarised. Then r²SCAN relaxed it for up to about eight steps at one k-point, with the channel's inner planes held, and lined up the two sides by the potentials at their atoms. The insulator's edges are medians over 6 cells of the glass alone, which PET-MAD quenched and r²SCAN relaxed. They are from PBE0 with 1/ε∞ of exact exchange, in one snapshot of PET-MAD's zero-point and 300 K vibrations. The channel's edges are HSE06's at r²SCAN's lattice, with the valence edge raised as spin–orbit coupling raises r²SCAN's. The code is our DFT code, but for the channel's lattice and spin–orbit shift and the glass's ε∞, which are VASP's.", "check_against_measurements": {"summary": "This method failed its check, against internal photoemission from one group on 12 channels and photoemission from seven groups on silicon. Between channels, a change in the insulator's conduction edge over the channel's valence edge was 0.68 eV off (root mean square), where 0.5 was allowed and predicting no change gives 0.70. A change of insulator was 0.69 eV off for electrons, against 0.64, and 0.87 for holes, against 0.92. Without silica, both were about twice as far off as predicting no change. Against internal photoemission, the conduction edges of insulators other than silica lay 0.5 eV too low on silicon, on average, and 0.5 eV too high on germanium. Barriers for holes were 0.7 eV too high on average, and Al₂O₃'s and HfO₂'s on silicon 0.9 to 2.3 eV too high. Nine of the alloy channels weren't compared, SiGe among them. The channel's gap, which the barrier for electrons subtracts, is unchecked, as are the density, the permittivity and the bonds.", "properties": {}}, "caveats": ["The potential feels no long-range field, and it sets where the ions near the interface end up, and so the interface's dipole. Melting eight pairs again in r²SCAN moved their mean barriers by up to 0.7 eV, and the standard errors leave that out.", "A stack has a gap if r²SCAN gives it over 0.3 eV at its one k-point. The others are averaged in, and the mean is unsound if they are the majority.", "By our own rule, a cell is partly crystallised if its cations' strongest Bragg peak is over half a perfect crystal's. Glassy ones have 0.15 to 0.4 of it, and some lie between.", "The hybrid's gaps of these glasses can miss those of real films by about 2 eV either way. Silica's is 9.9 eV against a measured 8.9 (Afanas'ev and Stesmans, 2000)."], "this_stack": {"electron_barrier_ev": 2.011, "hole_barrier_ev": 3.647, "r2scan_gap_at_one_k_point_ev": 1.155}, "mean_of_all_stacks": {"electron_barrier_ev": 1.886, "hole_barrier_ev": 3.772, "percent_with_a_gap": 100.0}, "partly_crystallised": false, "strongest_bragg_peak_of_the_cations": 0.21, "mean_atom_of_the_channel_faces": {"bonds_to_insulator_anions": 2.0, "bonds_to_insulator_cations": 0.0, "bonds_along_the_face": 0.0, "share_with_under_four_bonds": 0.0}, "largest_force_left_ev_angstrom": 0.581, "quench_ps": 13.8, "structure_from_learned_potential": {"lattice_angstrom": [[10.88, 0.0, 0.0], [0.0, 10.88, 0.0], [0.0, 0.0, 33.112]], "sites_fractional": [["Si", 0.0363, 0.0228, 0.4106], ["Si", 0.2415, 0.2317, 0.4132], ["Si", 0.019, 0.5235, 0.4186], ["Si", 0.2417, 0.717, 0.4109], ["Si", 0.5098, 0.0263, 0.4097], ["Si", 0.7286, 0.2345, 0.4101], ["Si", 0.5338, 0.5188, 0.4116], ["Si", 0.7323, 0.741, 0.4107], ["Si", 0.1231, 0.3765, 0.3751], ["Si", 0.3738, 0.1303, 0.3673], ["Si", 0.1365, 0.8722, 0.3716], ["Si", 0.3815, 0.6156, 0.3696], ["Si", 0.6317, 0.3778, 0.3676], ["Si", 0.8799, 0.1246, 0.3728], ["Si", 0.6189, 0.8776, 0.371], ["Si", 0.8815, 0.6299, 0.3729], ["Si", 0.0004, 0.2532, 0.3308], ["Si", 0.252, 0.9992, 0.3282], ["Si", 0.0031, 0.7538, 0.33], ["Si", 0.2488, 0.4944, 0.3299], ["Si", 0.5011, 0.255, 0.3277], ["Si", 0.7522, 0.9998, 0.3304], ["Si", 0.4986, 0.7504, 0.329], ["Si", 0.7578, 0.5058, 0.329], ["Si", 0.125, 0.125, 0.2875], ["Si", 0.375, 0.375, 0.2875], ["Si", 0.125, 0.625, 0.2875], ["Si", 0.375, 0.875, 0.2875], ["Si", 0.625, 0.125, 0.2875], ["Si", 0.875, 0.375, 0.2875], ["Si", 0.625, 0.625, 0.2875], ["Si", 0.875, 0.875, 0.2875], ["Si", 0.0, 0.0, 0.2464], ["Si", 0.25, 0.25, 0.2464], ["Si", 0.0, 0.5, 0.2464], ["Si", 0.25, 0.75, 0.2464], ["Si", 0.5, 0.0, 0.2464], ["Si", 0.75, 0.25, 0.2464], ["Si", 0.5, 0.5, 0.2464], ["Si", 0.75, 0.75, 0.2464], ["Si", 0.125, 0.375, 0.2054], ["Si", 0.375, 0.125, 0.2054], ["Si", 0.125, 0.875, 0.2054], ["Si", 0.375, 0.625, 0.2054], ["Si", 0.625, 0.375, 0.2054], ["Si", 0.875, 0.125, 0.2054], ["Si", 0.625, 0.875, 0.2054], ["Si", 0.875, 0.625, 0.2054], ["Si", 0.0, 0.25, 0.1643], ["Si", 0.25, 0.0, 0.1643], ["Si", 0.0, 0.75, 0.1643], ["Si", 0.25, 0.5, 0.1643], ["Si", 0.5, 0.25, 0.1643], ["Si", 0.75, 0.0, 0.1643], ["Si", 0.5, 0.75, 0.1643], ["Si", 0.75, 0.5, 0.1643], ["Si", 0.125, 0.125, 0.1232], ["Si", 0.375, 0.375, 0.1232], ["Si", 0.125, 0.625, 0.1232], ["Si", 0.375, 0.875, 0.1232], ["Si", 0.625, 0.125, 0.1232], ["Si", 0.875, 0.375, 0.1232], ["Si", 0.625, 0.625, 0.1232], ["Si", 0.875, 0.875, 0.1232], ["Si", 0.9971, 0.003, 0.0813], ["Si", 0.2468, 0.255, 0.0803], ["Si", 0.0012, 0.498, 0.0819], ["Si", 0.2528, 0.7499, 0.0834], ["Si", 0.4961, 0.0036, 0.0822], ["Si", 0.7487, 0.2502, 0.0822], ["Si", 0.4993, 0.5016, 0.0795], ["Si", 0.7481, 0.75, 0.0813], ["Si", 0.1281, 0.3835, 0.0369], ["Si", 0.3699, 0.128, 0.0399], ["Si", 0.128, 0.8754, 0.0437], ["Si", 0.3754, 0.6351, 0.0387], ["Si", 0.6265, 0.3713, 0.0391], ["Si", 0.8713, 0.1286, 0.0391], ["Si", 0.6204, 0.8775, 0.0414], ["Si", 0.8707, 0.6179, 0.0415], ["Si", 0.9782, 0.274, 0.9991], ["Si", 0.2595, 0.9849, 1.0], ["Si", 0.0183, 0.7309, 0.0066], ["Si", 0.2327, 0.5382, 0.9954], ["Si", 0.5181, 0.2259, 0.9992], ["Si", 0.7232, 0.0187, 0.0002], ["Si", 0.476, 0.7865, 0.9968], ["Si", 0.768, 0.4773, 0.9971], ["Ca", 0.5291, 0.4953, 0.8277], ["O", 0.3427, 0.4015, 0.614], ["O", 0.1189, 0.9327, 0.8324], ["O", 0.531, 0.7523, 0.9536], ["O", 0.319, 0.7401, 0.4514], ["Si", 0.99, 0.9138, 0.8093], ["O", 0.6555, 0.6142, 0.789], ["O", 0.6283, 0.1147, 0.5143], ["O", 0.1055, 0.9716, 0.6231], ["O", 0.1533, 0.9648, 0.5149], ["Si", 0.7469, 0.0476, 0.824], ["Ca", 0.2609, 0.258, 0.6711], ["Ca", 0.9213, 0.3427, 0.6402], ["O", 0.5629, 0.5896, 0.7107], ["O", 0.9939, 0.9594, 0.4525], ["O", 0.9632, 0.492, 0.4627], ["O", 0.4497, 0.1759, 0.6583], ["O", 0.8821, 0.3819, 0.9824], ["Ca", 0.5919, 0.4185, 0.6703], ["O", 0.7788, 0.8082, 0.4522], ["Ca", 0.4851, 0.7735, 0.6791], ["O", 0.3658, 0.9495, 0.78], ["O", 0.6782, 0.9502, 0.8524], ["O", 0.3778, 0.7201, 0.8033], ["O", 0.2655, 0.6552, 0.8671], ["O", 0.643, 0.623, 0.425], ["O", 0.0742, 0.1895, 0.6595], ["Ca", 0.7846, 0.931, 0.729], ["O", 0.9843, 0.1304, 0.5123], ["O", 0.5026, 0.4629, 0.4559], ["Ca", 0.7501, 0.489, 0.4755], ["Si", 0.7944, 0.8029, 0.5015], ["O", 0.7446, 0.3953, 0.5383], ["O", 0.9059, 0.1311, 0.6073], ["Si", 0.9965, 0.6485, 0.6142], ["O", 0.8496, 0.7879, 0.9018], ["Si", 0.7379, 0.2973, 0.8713], ["O", 0.4659, 0.2825, 0.9572], ["O", 0.3387, 0.7739, 0.6279], ["O", 0.3018, 0.5057, 0.9543], ["O", 0.3864, 0.8717, 0.8703], ["Ca", 0.7383, 0.7448, 0.8423], ["O", 0.0433, 0.5551, 0.8788], ["O", 0.0506, 0.681, 0.6583], ["O", 0.0318, 0.5206, 0.7622], ["Si", 0.7302, 0.635, 0.6241], ["Ca", 0.9212, 0.5986, 0.7085], ["O", 0.2123, 0.383, 0.8214], ["Ca", 0.5087, 0.1519, 0.5949], ["O", 0.4662, 0.1139, 0.7343], ["O", 0.6398, 0.3233, 0.6066], ["O", 0.9522, 0.8085, 0.971], ["Ca", 0.876, 0.4908, 0.908], ["O", 0.0053, 0.2693, 0.7691], ["Ca", 0.9862, 0.5621, 0.5313], ["O", 0.1171, 0.6352, 0.9853], ["O", 0.0018, 0.3966, 0.6984], ["Ca", 0.5455, 0.9426, 0.9073], ["O", 0.6384, 0.2436, 0.7042], ["O", 0.1365, 0.1273, 0.4267], ["Ca", 0.5152, 0.5553, 0.9306], ["O", 0.7062, 0.0453, 0.7772], ["Ca", 0.1895, 0.1941, 0.5087], ["O", 0.4639, 0.9571, 0.5493], ["Si", 0.0099, 0.9887, 0.5007], ["Si", 0.5494, 0.1287, 0.6914], ["O", 0.8168, 0.6632, 0.5141], ["Ca", 0.0334, 0.1066, 0.7275], ["O", 0.6635, 0.8564, 0.5208], ["O", 0.2523, 0.4458, 0.5402], ["O", 0.7628, 0.9579, 0.9559], ["O", 0.1388, 0.1513, 0.8897], ["O", 0.4959, 0.4168, 0.5489], ["Ca", 0.2064, 0.8692, 0.576], ["O", 0.1941, 0.0299, 0.9581], ["Si", 0.0574, 0.386, 0.7438], ["Ca", 0.6053, 0.2304, 0.7722], ["O", 0.9434, 0.7765, 0.8223], ["O", 0.7167, 0.1976, 0.8334], ["O", 0.6416, 0.7515, 0.6339], ["Si", 0.492, 0.259, 0.9081], ["Si", 0.3993, 0.8088, 0.7644], ["O", 0.6724, 0.0175, 0.5812], ["Ca", 0.3471, 0.8873, 0.4941], ["O", 0.5157, 0.6648, 0.8677], ["O", 0.7135, 0.5277, 0.9555], ["Si", 0.0053, 0.0717, 0.6387], ["O", 0.7064, 0.4377, 0.8591], ["Ca", 0.5028, 0.7643, 0.5779], ["O", 0.9897, 0.503, 0.6017], ["Ca", 0.1841, 0.8447, 0.6762], ["Si", 0.333, 0.0685, 0.7521], ["Si", 0.2908, 0.3249, 0.7846], ["O", 0.6152, 0.1344, 0.4177], ["O", 0.8804, 0.2925, 0.8837], ["O", 0.4426, 0.3845, 0.8866], ["O", 0.6436, 0.2519, 0.9064], ["Si", 0.6359, 0.6701, 0.7447], ["O", 0.898, 0.0302, 0.828], ["Si", 0.0861, 0.0953, 0.9307], ["Ca", 0.8093, 0.1796, 0.5464], ["O", 0.0812, 0.7026, 0.5774], ["Ca", 0.2594, 0.5978, 0.5963], ["O", 0.287, 0.1686, 0.7871], ["O", 0.1344, 0.6196, 0.4269], ["O", 0.3438, 0.711, 0.5412], ["O", 0.7701, 0.5294, 0.6559], ["Ca", 0.5181, 0.2413, 0.4741], ["O", 0.7403, 0.2973, 0.4536], ["O", 0.6194, 0.0018, 0.6798], ["O", 0.9844, 0.9855, 0.9214], ["O", 0.3212, 0.7835, 0.7242], ["O", 0.2353, 0.0572, 0.7163], ["Ca", 0.289, 0.0421, 0.8518], ["O", 0.448, 0.0098, 0.4531], ["O", 0.98, 0.9366, 0.7609], ["Si", 0.6067, 0.9881, 0.5379], ["O", 0.7632, 0.7267, 0.7262], ["O", 0.441, 0.1286, 0.8928], ["O", 0.6144, 0.1147, 0.986], ["Ca", 0.067, 0.7654, 0.8832], ["Ca", 0.015, 0.2223, 0.8382], ["O", 0.5453, 0.799, 0.75], ["O", 0.6461, 0.566, 0.5882], ["O", 0.903, 0.8952, 0.5187], ["Ca", 0.1178, 0.5896, 0.8165], ["Ca", 0.3486, 0.5677, 0.4924], ["O", 0.0293, 0.2041, 0.9591], ["O", 0.3029, 0.2692, 0.4561], ["Si", 0.3548, 0.3689, 0.566], ["O", 0.2142, 0.3547, 0.7407], ["O", 0.8557, 0.708, 0.6093], ["Ca", 0.2318, 0.4556, 0.8916], ["Si", 0.3872, 0.7326, 0.8545], ["O", 0.4351, 0.3582, 0.7828], ["O", 0.9235, 0.0026, 0.6753], ["Si", 0.8799, 0.8848, 0.9362], ["Ca", 0.7685, 0.9332, 0.6311], ["O", 0.3704, 0.8918, 0.9863], ["Si", 0.6365, 0.4222, 0.5703], ["O", 0.3483, 0.2238, 0.555]]}, "structure_after_r2scan": {"lattice_angstrom": [[10.88, 0.0, 0.0], [0.0, 10.88, 0.0], [0.0, 0.0, 33.112]], "sites_fractional": [["Si", 0.034, 0.0197, 0.41], ["Si", 0.2396, 0.2284, 0.4122], ["Si", 0.0144, 0.5171, 0.4171], ["Si", 0.2394, 0.709, 0.4115], ["Si", 0.5062, 0.0205, 0.4086], ["Si", 0.7261, 0.2278, 0.4099], ["Si", 0.5309, 0.5124, 0.4119], ["Si", 0.729, 0.7343, 0.4113], ["Si", 0.1223, 0.373, 0.3743], ["Si", 0.3721, 0.1273, 0.3667], ["Si", 0.1367, 0.8692, 0.3722], ["Si", 0.3802, 0.6125, 0.3697], ["Si", 0.6309, 0.3732, 0.3679], ["Si", 0.8785, 0.1213, 0.3724], ["Si", 0.619, 0.8729, 0.3712], ["Si", 0.8788, 0.6279, 0.3729], ["Si", 0.9991, 0.2508, 0.3302], ["Si", 0.25, 0.9969, 0.328], ["Si", 0.0023, 0.7524, 0.3301], ["Si", 0.2477, 0.493, 0.3295], ["Si", 0.4997, 0.2532, 0.3274], ["Si", 0.7504, 0.9975, 0.3301], ["Si", 0.4975, 0.748, 0.3289], ["Si", 0.7552, 0.5039, 0.329], ["Si", 0.125, 0.125, 0.2875], ["Si", 0.375, 0.375, 0.2875], ["Si", 0.125, 0.625, 0.2875], ["Si", 0.375, 0.875, 0.2875], ["Si", 0.625, 0.125, 0.2875], ["Si", 0.875, 0.375, 0.2875], ["Si", 0.625, 0.625, 0.2875], ["Si", 0.875, 0.875, 0.2875], ["Si", 0.0, 0.0, 0.2464], ["Si", 0.25, 0.25, 0.2464], ["Si", 0.0, 0.5, 0.2464], ["Si", 0.25, 0.75, 0.2464], ["Si", 0.5, 0.0, 0.2464], ["Si", 0.75, 0.25, 0.2464], ["Si", 0.5, 0.5, 0.2464], ["Si", 0.75, 0.75, 0.2464], ["Si", 0.125, 0.375, 0.2054], ["Si", 0.375, 0.125, 0.2054], ["Si", 0.125, 0.875, 0.2054], ["Si", 0.375, 0.625, 0.2054], ["Si", 0.625, 0.375, 0.2054], ["Si", 0.875, 0.125, 0.2054], ["Si", 0.625, 0.875, 0.2054], ["Si", 0.875, 0.625, 0.2054], ["Si", 0.0, 0.25, 0.1643], ["Si", 0.25, 0.0, 0.1643], ["Si", 0.0, 0.75, 0.1643], ["Si", 0.25, 0.5, 0.1643], ["Si", 0.5, 0.25, 0.1643], ["Si", 0.75, 0.0, 0.1643], ["Si", 0.5, 0.75, 0.1643], ["Si", 0.75, 0.5, 0.1643], ["Si", 0.125, 0.125, 0.1232], ["Si", 0.375, 0.375, 0.1232], ["Si", 0.125, 0.625, 0.1232], ["Si", 0.375, 0.875, 0.1232], ["Si", 0.625, 0.125, 0.1232], ["Si", 0.875, 0.375, 0.1232], ["Si", 0.625, 0.625, 0.1232], ["Si", 0.875, 0.875, 0.1232], ["Si", 0.9985, 0.0011, 0.0817], ["Si", 0.2477, 0.2539, 0.0808], ["Si", 0.998, 0.5012, 0.0814], ["Si", 0.2524, 0.7491, 0.0832], ["Si", 0.4974, 0.0016, 0.0824], ["Si", 0.7489, 0.2499, 0.082], ["Si", 0.4972, 0.5012, 0.0798], ["Si", 0.7472, 0.7501, 0.0809], ["Si", 0.1261, 0.3824, 0.0383], ["Si", 0.3712, 0.1255, 0.0405], ["Si", 0.1285, 0.875, 0.0434], ["Si", 0.3706, 0.6303, 0.0381], ["Si", 0.6214, 0.3699, 0.0395], ["Si", 0.8724, 0.1236, 0.0396], ["Si", 0.6171, 0.8738, 0.0406], ["Si", 0.8682, 0.6218, 0.0391], ["Si", 0.978, 0.2729, 0.0016], ["Si", 0.2613, 0.9851, 0.0003], ["Si", 0.0214, 0.7327, 0.0049], ["Si", 0.2266, 0.5295, 0.9953], ["Si", 0.5196, 0.2195, 0.9993], ["Si", 0.7249, 0.0144, 0.0009], ["Si", 0.4698, 0.7807, 0.9968], ["Si", 0.7601, 0.4752, 0.9973], ["Ca", 0.5065, 0.4797, 0.8254], ["O", 0.2879, 0.3847, 0.6136], ["O", 0.0874, 0.9846, 0.8194], ["O", 0.5189, 0.7344, 0.9538], ["O", 0.3142, 0.7253, 0.4532], ["Si", 0.9762, 0.8954, 0.8054], ["O", 0.6461, 0.6091, 0.7935], ["O", 0.6188, 0.0908, 0.5105], ["O", 0.0854, 0.9597, 0.623], ["O", 0.1404, 0.9575, 0.5142], ["Si", 0.7046, 0.9934, 0.8201], ["Ca", 0.2389, 0.2491, 0.6701], ["Ca", 0.9174, 0.3324, 0.6377], ["O", 0.5502, 0.5631, 0.7157], ["O", 0.9856, 0.9548, 0.4513], ["O", 0.9599, 0.4805, 0.4612], ["O", 0.4234, 0.1529, 0.6587], ["O", 0.8762, 0.3769, 0.9858], ["Ca", 0.5841, 0.3983, 0.6748], ["O", 0.7687, 0.799, 0.4541], ["Ca", 0.4685, 0.7583, 0.6813], ["O", 0.3427, 0.9247, 0.7815], ["O", 0.6355, 0.8917, 0.8469], ["O", 0.3484, 0.6935, 0.8049], ["O", 0.2286, 0.6217, 0.8686], ["O", 0.6406, 0.6153, 0.4253], ["O", 0.0539, 0.1725, 0.6613], ["Ca", 0.7626, 0.9118, 0.7251], ["O", 0.9696, 0.1228, 0.5112], ["O", 0.5001, 0.4576, 0.4567], ["Ca", 0.743, 0.4788, 0.4771], ["Si", 0.7884, 0.7881, 0.5031], ["O", 0.6816, 0.3672, 0.5348], ["O", 0.8937, 0.1292, 0.6053], ["Si", 0.9734, 0.6381, 0.6116], ["O", 0.8587, 0.7965, 0.8996], ["Si", 0.7129, 0.252, 0.862], ["O", 0.4604, 0.2674, 0.957], ["O", 0.3203, 0.7608, 0.6296], ["O", 0.2856, 0.4865, 0.9533], ["O", 0.34, 0.8423, 0.8716], ["Ca", 0.7636, 0.7268, 0.842], ["O", 0.0142, 0.5043, 0.8861], ["O", 0.0289, 0.6648, 0.6563], ["O", 0.0101, 0.4988, 0.7631], ["Si", 0.709, 0.6179, 0.6223], ["Ca", 0.9051, 0.5849, 0.7089], ["O", 0.1906, 0.3564, 0.8203], ["Ca", 0.4792, 0.1358, 0.5945], ["O", 0.444, 0.0875, 0.7345], ["O", 0.5855, 0.3194, 0.6076], ["O", 0.9743, 0.8064, 0.9647], ["Ca", 0.8652, 0.4055, 0.9147], ["O", 0.9839, 0.2464, 0.7657], ["Ca", 0.0067, 0.5545, 0.5267], ["O", 0.1171, 0.6334, 0.9825], ["O", 0.9862, 0.3877, 0.697], ["Ca", 0.5144, 0.8979, 0.904], ["O", 0.6164, 0.2154, 0.7046], ["O", 0.133, 0.125, 0.4271], ["Ca", 0.493, 0.5325, 0.9324], ["O", 0.6705, 0.009, 0.7732], ["Ca", 0.1696, 0.1966, 0.5043], ["O", 0.4516, 0.9413, 0.5487], ["Si", 0.9978, 0.9815, 0.4997], ["Si", 0.524, 0.1039, 0.6915], ["O", 0.8211, 0.6491, 0.5142], ["Ca", 0.0164, 0.0789, 0.7272], ["O", 0.6572, 0.8371, 0.5244], ["O", 0.21, 0.4303, 0.5376], ["O", 0.7714, 0.9492, 0.9585], ["O", 0.1429, 0.1624, 0.891], ["O", 0.4462, 0.4288, 0.552], ["Ca", 0.1876, 0.8623, 0.575], ["O", 0.1905, 0.0413, 0.9607], ["Si", 0.0371, 0.3669, 0.7426], ["Ca", 0.5856, 0.2088, 0.7739], ["O", 0.9748, 0.7539, 0.8224], ["O", 0.6702, 0.1338, 0.8346], ["O", 0.6189, 0.7315, 0.6344], ["Si", 0.4829, 0.2367, 0.9078], ["Si", 0.3735, 0.7826, 0.7661], ["O", 0.6547, 0.0142, 0.5808], ["Ca", 0.3332, 0.8829, 0.4923], ["O", 0.4733, 0.6347, 0.8716], ["O", 0.7061, 0.5058, 0.9531], ["Si", 0.9842, 0.0602, 0.6376], ["O", 0.676, 0.3733, 0.8372], ["Ca", 0.4799, 0.7487, 0.5785], ["O", 0.971, 0.4941, 0.5974], ["Ca", 0.1661, 0.828, 0.6763], ["Si", 0.3116, 0.0428, 0.7525], ["Si", 0.2711, 0.3042, 0.783], ["O", 0.6109, 0.1291, 0.4176], ["O", 0.857, 0.2457, 0.8724], ["O", 0.4248, 0.3574, 0.886], ["O", 0.6352, 0.2442, 0.9045], ["Si", 0.619, 0.6529, 0.7482], ["O", 0.8527, 0.9688, 0.8255], ["Si", 0.0865, 0.1072, 0.9319], ["Ca", 0.7901, 0.1682, 0.5432], ["O", 0.0628, 0.6977, 0.5771], ["Ca", 0.2352, 0.5912, 0.5991], ["O", 0.2709, 0.1487, 0.7861], ["O", 0.1276, 0.6152, 0.4264], ["O", 0.3192, 0.6982, 0.5429], ["O", 0.7517, 0.5116, 0.6535], ["Ca", 0.5188, 0.2358, 0.4736], ["O", 0.7393, 0.2878, 0.454], ["O", 0.5915, 0.9763, 0.6782], ["O", 0.9808, 0.0046, 0.9221], ["O", 0.2978, 0.7586, 0.7252], ["O", 0.2144, 0.0262, 0.7168], ["Ca", 0.273, 0.0265, 0.8513], ["O", 0.4394, 0.9989, 0.4511], ["O", 0.9526, 0.9036, 0.7566], ["Si", 0.5952, 0.9718, 0.5376], ["O", 0.7421, 0.7092, 0.7268], ["O", 0.4359, 0.1026, 0.8938], ["O", 0.6208, 0.114, 0.9862], ["Ca", 0.0604, 0.6887, 0.9058], ["Ca", 0.0116, 0.1824, 0.8329], ["O", 0.5189, 0.7739, 0.7517], ["O", 0.6254, 0.5547, 0.5853], ["O", 0.8937, 0.8868, 0.5186], ["Ca", 0.0813, 0.5642, 0.8209], ["Ca", 0.3415, 0.5523, 0.494], ["O", 0.0276, 0.2228, 0.9574], ["O", 0.3005, 0.2678, 0.4552], ["Si", 0.312, 0.3589, 0.5658], ["O", 0.1935, 0.3346, 0.7396], ["O", 0.8322, 0.6965, 0.6084], ["Ca", 0.2145, 0.4003, 0.8919], ["Si", 0.3488, 0.7019, 0.8562], ["O", 0.4138, 0.3412, 0.7807], ["O", 0.8962, 0.9892, 0.672], ["Si", 0.8889, 0.8915, 0.9344], ["Ca", 0.7436, 0.9151, 0.6293], ["O", 0.3678, 0.8896, 0.9838], ["Si", 0.5907, 0.4127, 0.5699], ["O", 0.3236, 0.2154, 0.5538]]}, "definitions": "The barrier for holes is the channel's valence edge less the insulator's, and that for electrons is the insulator's conduction edge less the channel's. By our own rule, the glass's valence edge passes over one filled level for every 20 anions, which in oxides usually puts it 0.2 to 0.7 eV under the highest, and with nitrogen can put it further. Its conduction edge passes over up to as many empty levels that are spread over fewer than ten atoms.", "run_times": ["r²SCAN and HSE06 on the channel's crystal in our DFT code (8 atoms): 26 s on 16 vCPUs (Intel Xeon).", "melt, quench and vibrations of the glass with PET-MAD, 6 runs (113 atoms): 1,828 to 2,548 s each on 4 vCPUs (AMD EPYC).", "r²SCAN relaxation of the glass in our DFT code, 6 runs (113 atoms): 233 to 663 s each on 16 vCPUs (AMD EPYC, Intel Xeon).", "levels of the glass in our DFT code, once with HSE06 and twice with dielectric-dependent PBE0, 6 runs (113 atoms): 206 to 513 s each on 16 vCPUs (AMD EPYC, Intel Xeon).", "melt and quench of the insulator on the channel with PET-MAD, 10 runs (229 atoms): 479 to 1,027 s each on 16 vCPUs (Intel Xeon).", "r²SCAN relaxation of the stack in our DFT code, 10 runs (229 atoms): 150 to 307 s each on 16 vCPUs (AMD EPYC, Intel Xeon)."]}